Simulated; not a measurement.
{"formula": "Y2ZnPtO6", "space_group": "P2_1/c", "property": "orbital make-up of the electronic states", "method": {"name": "r²SCAN, with Löwdin's projections of the states", "program": "our DFT code", "known_error": "In our tests on 61 crystals, our DFT code and VASP agreed within 0.05 eV on a centre and 1 point on a share nine times in ten, but another choice of orbitals often changes a share by 10 to 60% of itself, and typically moves a centre by 0.1 eV, or by 0.3 for an early metal's d and 0.7 for a metal's p."}, "notes": ["Our DFT code projects the states on free atoms' orbitals, made orthogonal by Löwdin's method, and our own script averages over energy, so counts and shares are approximate.", "A shell's centre is the mean energy of the middle 80% of its filled states, over all its element's atoms, and its marks are the means around their 10% and 90% points. Its count includes its share of the bonds, so a formally empty shell has one too.", "What a shell has below the lowest energy that is counted, as in the 2s bands of N, O and F, is left out, so its count can be short.", "In our tests against measurement (in arXiv:1505.05245 and arXiv:2007.11150), r²SCAN put the d states of Zn and Cd 1.6 to 3.2 eV too high.", "Energies are from the valence-band top, and states are counted down to −12 eV, or −17 for Zn 3d. A shell may have gaps between its marks, so its centre is a mean and needn't be a level. Weight in a distant band can pull a mark far out, and the centre too.", "The shares of the highest filled and the lowest empty state are means over any states that are degenerate with them. Those within 0.3 eV can differ, since a flatter band nearby can outweigh that state.", "The rest of the states lies in shells that aren't named, such as most elements' outer s, or in no orbital, as between the atoms. Most metals' empty p shells aren't projected on, so their neighbours' counts and shares take in part of that weight.", "The d shell of Y is wide enough to take in part of the neighbours' states, so its weight in the filled states can be too high.", "These states are calculated without spin–orbit coupling, which would split Pt 5d.", "The remaining notes are on the crystal's structure and ground state.", "The gap of an oxide of Zn, Cd, In or tetravalent Sn in r²SCAN is often half the real one."], "structure": {"cell": {"a": 5.311, "b": 5.719, "c": 9.277, "beta": 124.66}, "sites": [["Y", "4e", 0.273, 0.0772, 0.7495], ["Zn", "2a", 0, 0, 0], ["Pt", "2d", 0.5, 0, 0.5], ["O", "4e", 0.1281, 0.0485, 0.2529], ["O", "4e", 0.2481, 0.6895, 0.0599], ["O", "4e", 0.3823, 0.1968, 0.0618]], "relaxed_in": "r²SCAN", "starting_structure": "a guess, made by putting other elements into another crystal's structure, and relaxing or resizing it with learned potentials"}, "values": {"filled_shells": {"Y 4d": {"electrons_per_atom": 1.2, "centre_eV": -3.78, "lower_mark_eV": -6.2, "upper_mark_eV": -1.4}, "Zn 3d": {"electrons_per_atom": 9.9, "centre_eV": -5.16, "lower_mark_eV": -6.3, "upper_mark_eV": -2.9}, "Pt 5d": {"electrons_per_atom": 7.7, "centre_eV": -3.78, "lower_mark_eV": -6.5, "upper_mark_eV": -0.5}, "O 2p": {"electrons_per_atom": 5.0, "centre_eV": -3.25, "lower_mark_eV": -6.2, "upper_mark_eV": -1.0}}, "shares_within_0.3_eV_of_the_valence_band_top_percent": {"O 2p": 58, "Pt 5d": 36, "Y 4d": 2, "Zn 3d": 2, "the rest": 2}, "shares_within_0.3_eV_of_the_conduction_band_bottom_percent": {"Pt 5d": 44, "O 2p": 34, "Y 4d": 6, "the rest": 15}, "shares_of_the_highest_filled_state_percent": {"O 2p": 58, "Pt 5d": 36, "Zn 3d": 3, "Y 4d": 2, "the rest": 2}, "shares_of_the_lowest_empty_state_percent": {"Pt 5d": 44, "O 2p": 32, "Y 4d": 7, "the rest": 18}}, "ground_state": {"method": "r²SCAN", "program": "our DFT code", "energy_above_hull_meV_per_atom": 43, "magnetic_order": "none"}, "run_times": {"this_property": ["Our DFT code, r²SCAN single point with density of states (20 atoms, 100 k-points, 880-point k-mesh for the density of states): 47 s on 16 vCPUs (AMD EPYC)."]}}